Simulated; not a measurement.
{"formula": "Rb2Rh(CO3)2", "space_group": "C2/m", "property": "refractive index and optical absorption", "method": {"name": "r²SCAN by independent particles, moved to HSE06's gap, without excitons, local fields, phonons or spin–orbit coupling", "program": "dft", "known_error": "We have no test on magnets, and in our tests on 54 other crystals with direct gaps over 1.2 eV, it missed the refractive index measured below the gap by 3% on average."}, "notes": ["The onsets share the error of HSE06's gap. In our one test on a magnet of a 4d or 5d metal HSE06's gap was about 2 eV wider than the measured one, and in 44 magnetic insulators of 3d metals it missed by 0.7 eV on average.", "The remaining notes are on the crystal's structure and ground state.", "r²SCAN can choose the wrong magnetic order, or give one to a crystal that really has none."], "caution": "Some of these results are doubtful; see the notes after them.", "values": {"refractive_index_at_long_wavelengths": 1.7, "electronic_permittivity": 2.89, "refractive_index_at_589_nm": 1.75, "refractive_index_at_589_nm_by_polarisation": {"nearly perpendicular to the ab plane": 1.63, "at 6° from a": 1.67, "along b": 1.94}, "birefringence_at_long_wavelengths": 0.229, "birefringence_at_589_nm": 0.31, "abbe_number": null, "onset_of_direct_absorption_at_1_per_μm_eV": 2.51, "onset_above_band_gap_eV": 0.02, "onset_of_direct_absorption_at_10_per_μm_eV": 2.95, "direct_absorption_at_589_nm_per_μm": 0, "efficiency_of_an_ideal_solar_cell_0.5_μm_thick_by_direct_absorption_percent": 6.0}, "structure": {"cell": {"a": 11.787, "b": 5.036, "c": 6.478, "beta": 116.07}, "sites": [["Rb", "4i", 0.19, 0, 0.6972], ["Rh", "2a", 0, 0, 0], ["C", "4i", 0.5042, 0, 0.7818], ["O", "4i", 0.3801, 0, 0.1606], ["O", "8j", 0.0617, 0.2803, 0.2532]], "relaxed_in": "r²SCAN", "starting_structure": "a calculated one from the Alexandria database"}, "ground_state": {"method": "r²SCAN", "program": "dft", "energy_above_hull_meV_per_atom": 68, "magnetic_order": "antiferromagnetic"}, "notes_on_the_results": {"notes": ["Every transition is moved up by 1.72 eV, which makes the least direct gap 2.50 eV, as in HSE06. That is also its band gap, to within 0.02 eV.", "The transition across r²SCAN's least direct gap is forbidden or nearly so: its Kane energy 2|p|²/m is under 0.01 eV. No transition at that point up to 3.0 eV higher has a mean Kane energy of 1 eV.", "Some polarisation reaches 1 per μm at 2.50 eV, but from 3.14 to 3.44 eV none does, and only at 5.43 eV do they all. The first polarisation lies at 3° from b and the last along a, 90° apart. In between, the strongest absorption falls back to 0.00 per μm, at 3.28 eV.", "Up to 10 eV, the mean ε₂, smoothed by 0.1 eV, has 6 peaks, of which the lowest in energy and the most prominent are 0.76 at 3.0 eV, 1.0 at 3.6 eV, 1.3 at 4.2 eV and 2.4 at 6.5 eV.", "The mean index rises by 0.0808 from 656 to 486 nm, for an Abbe number of 9.3, which doesn't count, since the crystal absorbs at or near those wavelengths.", "Sunlight (AM1.5G) offers 6.4 mA/cm² above the band gap of 2.48 eV, of which a film 500 nm thick on a mirror, with no reflection at its front, absorbs 3.0. With only the radiative loss of a perfect absorber with that gap, a film's efficiency would be 6.0%. That is as uncertain as the absorption near the edge.", "The shift exceeds the gap that it corrects, so the strength of the absorption near the edge is uncertain. Where that absorption is strong, the index is uncertain too, even at long wavelengths. In a magnet one shift for all transitions is crude, and those within an ion's own shell, which colour many such crystals, are missing.", "A weaker band lies below the main absorption, and the onset at 1 per μm may be either's.", "The remaining notes are on the crystal's structure and ground state.", "Without a U, the gap in r²SCAN of a compound with moments on an open d shell can be several times too narrow.", "The ground state leaves out spin–orbit coupling, which is strong on Rh, and can change or remove the moments, and with them the order and any gap."]}, "run_times": {"this_property": ["HSE06 single point with band energies (22 atoms, 24 k-points, bands at 4 k-points, spin-polarised): 88 s on 16 vCPUs (Intel Xeon).", "r²SCAN single point with independent-particle optics (22 atoms, 120 k-points, 30-point k-mesh for the optics, 161 bands, k·p interpolation between the k-points, spin-polarised): 88 s on 16 vCPUs (Intel Xeon).", "r²SCAN single point with independent-particle optics (22 atoms, 120 k-points, 1 k-point for the optics, 40 empty bands, spin-polarised): 38 s on 16 vCPUs (Intel Xeon).", "Together these used 57 vCPU-minutes."]}}